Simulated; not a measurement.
{"formula": "CoVTe2", "space_group": "P2_1/c", "property": "magnetic ground state among collinear orders", "method": {"name": "r²SCAN+rVV10", "program": "dft", "known_error": "On metals of V to Ni other than oxides and halides in our tests, it told rightly whether a magnet has a net moment or is an antiferromagnet in 82 of 96, made strong magnets' net moments 14% too large on average, and gave moments to 13 of 22 that have no magnetic order. Its competing phases and elements may have used any of our builds. Put on one zero, their energies agreed within 0.13 meV per atom in nine of ten, but about one magnetic run in fifty ended in another state."}, "notes": ["The moments are spins alone, and a site's is that within a sphere whose radius is about 0.4 of its atom's shortest bond.", "A label such as Te1 counts that element's sites, in the structure's order.", "The values with spin–orbit coupling rest on a further run, with no atom moved and the spins started along c. All the others leave it out.", "Plain r²SCAN's moments in the antiferromagnetic metals that we tested were about right where the measured ones are large, but 1 to 2 μB too high where those are about 2 μB or less. Plain r²SCAN also gives moments, small or large, to many metals that have no magnetic order.", "r²SCAN puts the magnetic metals Cr, Fe and Co too low in energy beside many of their compounds, so this crystal's energy above the hull may be too high."], "caution": "Some of these results are doubtful; see the notes after them.", "structure": {"cell": {"a": 8.13, "b": 6.304, "c": 7.93, "beta": 116.7}, "sites": [["Co", "4e", 0.113, 0.1347, 0.0569], ["V", "4e", 0.0193, 0.5286, 0.809], ["Te", "4e", 0.2175, 0.7362, 0.1397], ["Te", "4e", 0.3048, 0.2473, 0.3982]], "relaxed_in": "r²SCAN+rVV10", "starting_structure": "a calculated one from the Open Quantum Materials Database"}, "values": {"magnetic_order": "antiferromagnetic", "kind_of_order_is_decided_in_this_method": true, "net_moment_μB_per_formula_unit": 0.0, "site_moments_μB": {"Co": [1.68, -1.68], "V": [1.84, -1.84], "Te1": [0.11, -0.11], "Te2": [0.12, -0.12]}, "with_spin_orbit": {"sizes_of_spin_moments_μB": {"Co": 1.67, "V": 1.85}}, "without_it_on_the_same_k_points": {"sizes_of_spin_moments_μB": {"Co": 1.68, "V": 1.84}}, "list_of_orders": [{"order": "the ground state's order (spins opposed in none of the Co–Co pairs at 2.36 Å, all of the Co–V pairs at 2.65 Å, all at 2.79 Å and all of the Co–Co pairs at 6.48 Å)", "energy_meV_per_magnetic_atom": -136}, {"order": "Co opposed to V (spins opposed in none of the Co–Co pairs at 2.36 Å, all of the Co–V pairs at 2.65 Å, all at 2.79 Å and none of the Co–Co pairs at 6.48 Å)", "energy_meV_per_magnetic_atom": -134}, {"order": "spins opposed in none of the Co–Co pairs at 2.36 Å, all of the Co–V pairs at 2.65 Å, none at 2.79 Å and all of the Co–Co pairs at 6.48 Å", "energy_meV_per_magnetic_atom": -78}, {"order": "spins opposed in all of the Co–Co pairs at 2.36 Å, all of the Co–V pairs at 2.65 Å, none at 2.79 Å and all of the Co–Co pairs at 6.48 Å (1.3 μB on Co)", "energy_meV_per_magnetic_atom": -37}, {"order": "parallel spins (1.2 μB on Co and 1.0 μB on V)", "energy_meV_per_magnetic_atom": 0}]}, "ground_state": {"method": "r²SCAN+rVV10", "program": "dft", "energy_above_hull_meV_per_atom": 99}, "notes_on_the_results": {"notes": ["By their coarse meshes of k-points, the list's energies can be several meV off.", "Spins are parallel out to 2.36 Å, and opposed in all of the Co–V pairs at 2.65 Å and in all at 2.69 Å.", "This is the lowest state found from 65 collinear starts. The list's distances and energies, per Co or V atom, are from rougher runs with fewer k-points, on one structure close to the final one. With the two compared states relaxed and with the full k-points, this state lies 81 meV per Co or V atom below parallel spins. The list leaves out further states, from −13.4 up."]}}